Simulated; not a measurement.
{"formula": "Pd4SnSi3", "space_group": "Pm", "property": "relaxed structure and formation energy", "method": {"name": "r²SCAN", "program": "dft", "known_error": "On alloys and other crystals with few anions or none in our tests, it missed measured formation enthalpies by 0.05 eV per atom and volumes by 1.5% on average. Its competing phases and elements may have used any of our builds. Put on one zero, their energies agreed within 0.13 meV per atom in nine of ten, but about one magnetic run in fifty ended in another state."}, "notes": ["A learned potential took the relaxation's first steps, and DFT finished it. No distortion of lower symmetry was looked for, except any that an order of spins or orbitals brings, so the crystal may be unstable against one.", "The values with spin–orbit coupling rest on a further run, with no atom moved. All the others leave it out.", "The hull is built from a list of measured and predicted phases of these elements, in the same method. Most of those were relaxed by a learned potential and then loosely by DFT, which in a few left the potential's cell as it was.", "In our tests the cohesive energies of 22 transition metals missed by 0.4 eV per atom on average, and a compound carries its elements' errors in proportion.", "The states at the Fermi level are averaged over about 0.1 eV.", "A label such as Pd1 counts that element's sites, in the structure's order.", "The formation energy is relative to fcc Pd (ferromagnetic in r²SCAN, unlike the real metal; the moments lower that metal by about 10 meV per Pd atom), grey Sn and diamond Si.", "Our list of phases has no other structure of this formula, so none was compared.", "r²SCAN puts grey tin, the reference for Sn, about 0.1 eV per atom too far below white tin, the metal (against the real difference in Mehl et al., arXiv:2010.07168). So a metal's formation energy can be about 0.1 eV too high for each Sn atom, as our fit to measured intermetallics also finds, with a wide scatter. That changes its energy above the hull only where elemental Sn is a competing phase."], "structure": {"cell": {"a": 5.751, "b": 3.552, "c": 6.268, "beta": 90.15}, "sites": [["Pd", "1a", 0, 0, 0], ["Pd", "1a", 0.4848, 0, 0.9009], ["Pd", "1b", 0.0099, 0.5, 0.4087], ["Pd", "1b", 0.4728, 0.5, 0.5473], ["Sn", "1a", 0.6705, 0, 0.2944], ["Si", "1a", 0.1703, 0, 0.6372], ["Si", "1b", 0.2986, 0.5, 0.1243], ["Si", "1b", 0.8065, 0.5, 0.7831]], "relaxed_in": "r²SCAN", "before_relaxation": {"source": "a calculated one from the Open Quantum Materials Database", "space_group": "Pm", "cell": {"a": 5.815, "b": 3.543, "c": 6.309, "beta": 90.13}, "sites": [["Pd", "1a", 0, 0, 0], ["Pd", "1a", 0.4856, 0, 0.9015], ["Pd", "1b", 0.0105, 0.5, 0.4077], ["Pd", "1b", 0.4709, 0.5, 0.5489], ["Sn", "1a", 0.6706, 0, 0.2948], ["Si", "1a", 0.1708, 0, 0.6372], ["Si", "1b", 0.2968, 0.5, 0.1226], ["Si", "1b", 0.8052, 0.5, 0.7828]]}}, "values": {"formation_energy_eV_per_atom": -0.464, "energy_above_hull_meV_per_atom": 48, "cohesive_energy_eV_per_atom": 4.67, "band_gap_eV": 0.0, "states_at_fermi_level_per_eV_per_atom": 0.26, "unenhanced_sommerfeld_coefficient_mJ_per_K2_per_mol_of_atoms": 0.61, "density_g_per_cm3": 8.15, "volume_Å3_per_atom": 16.0, "magnetic_order": "none", "formation_energy_with_spin_orbit_eV_per_atom": -0.461, "band_gap_with_spin_orbit_eV": 0.0, "states_at_fermi_level_with_spin_orbit_per_eV_per_atom": 0.26, "dimensions_of_bonding": 3, "is_polar": true, "nearest_neighbours_Å": {"Pd–Si": 2.42, "Pd–Sn": 2.64}, "neighbours": {"Pd1": "5 Si (1 at 2.48, 2 at 2.50 and 2 at 2.59 Å), 1 Sn at 2.65 Å and 4 Pd (1 at 2.86, 1 at 3.03 and 2 at 3.12 Å)", "Pd2": "5 Si (1 at 2.45, 2 at 2.50 and 2 at 2.67 Å), 1 Sn at 2.69 Å and 4 Pd (2 at 2.84, 1 at 2.86 and 1 at 3.03 Å)", "Pd3": "4 Si (1 at 2.44, 2 at 2.46 and 1 at 2.62 Å), 2 Sn at 2.73 Å and 4 Pd (1 at 2.80, 2 at 3.12 and 1 at 3.21 Å)", "Pd4": "4 Si (1 at 2.42, 2 at 2.55 and 1 at 2.83 Å), 2 Sn at 2.64 Å and 3 Pd (1 at 2.80 and 2 at 2.84 Å)", "Sn": "6 Pd at 2.64 to 2.73 Å and 2 Si at 2.98 Å", "Si1": "6 Pd at 2.45 to 2.55 Å and 2 Si at 2.89 Å", "Si2": "6 Pd at 2.44 to 2.83 Å and 2 Sn at 2.98 Å", "Si3": "6 Pd at 2.42 to 2.67 Å and 2 Si at 2.89 Å"}, "shortest_distances_of_other_pairs_Å": {"Sn–Sn": 3.55}, "lowest_mixture_of_other_formulas": [{"formula": "Pd2Si", "space_group": "P-62m", "share_of_atoms": 0.75, "formation_energy_eV_per_atom": -0.683, "structure_is_from": "the Materials Project"}, {"formula": "Si", "share_of_atoms": 0.125}, {"formula": "Sn", "share_of_atoms": 0.125}], "energy_above_that_mixture_meV_per_atom": 48}, "notes_on_the_results": {"notes": ["No lower state came from starting with parallel spins."]}, "run_times": {"relaxation_and_ground_state": ["The learned potential PET-MAD, first guess at the structure, which DFT may not use (8 atoms): 10 s on 4 vCPUs (Intel Xeon).", "r²SCAN single point, 4 runs (8 atoms): from 11 s (240 k-points, spin-polarised, light settings) to 18 s (240 k-points, light settings) on 4 vCPUs (AMD EPYC), summing to 56 s.", "r²SCAN single point (8 atoms, 672 k-points): 13 s on 16 vCPUs (AMD EPYC).", "r²SCAN relaxation, 2 runs (8 atoms): 15 s (672 k-points, 7 steps) and 16 s (288 k-points, 8 steps) on 16 vCPUs (AMD EPYC).", "r²SCAN single point with band energies (8 atoms, 336 k-points, bands at 468 k-points): 10 s on 16 vCPUs (AMD EPYC).", "r²SCAN single point with density of states (8 atoms, 160 k-points, 1,280-point k-mesh for the density of states): 10 s on 16 vCPUs (AMD EPYC).", "r²SCAN+SOC single point with density of states (8 atoms, 160 k-points, 1,280-point k-mesh for the density of states): 43 s on 16 vCPUs (AMD EPYC).", "Together these used 33 vCPU-minutes."]}}